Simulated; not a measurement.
{"formula": "VS4I", "space_group": "P-1", "property": "magnetic ground state among collinear orders", "method": {"name": "r²SCAN+rVV10", "program": "dft", "known_error": "On metals of V to Ni other than oxides and halides in our tests, it told rightly whether a magnet has a net moment or is an antiferromagnet in 82 of 96, made strong magnets' net moments 14% too large on average, and gave moments to 13 of 22 that have no magnetic order. Its competing phases and elements may have used any of our builds. Put on one zero, their energies agreed within 0.13 meV per atom in nine of ten, but about one magnetic run in fifty ended in another state."}, "notes": ["The moments are spins alone, and a site's is that within a sphere whose radius is about 0.4 of its atom's shortest bond.", "The values with spin–orbit coupling rest on a further run, with no atom moved and the spins started along c. All the others leave it out.", "Plain r²SCAN's moments in the antiferromagnetic metals that we tested were about right where the measured ones are large, but 1 to 2 μB too high where those are about 2 μB or less. Plain r²SCAN also gives moments, small or large, to many metals that have no magnetic order.", "Without a U, r²SCAN+rVV10 can turn an insulating sulfide or selenide with moments into a metal, as r²SCAN did GaV₄S₈ in our tests, though most such metals had no gap in HSE06 either."], "caution": "Some of these results are doubtful; see the notes after them.", "values": {"magnetic_order": "antiferromagnetic", "kind_of_order_is_decided_in_this_method": true, "net_moment_μB_per_formula_unit": 0.0, "site_moments_μB": {"V": [0.64, -0.64]}, "with_spin_orbit": {"sizes_of_spin_moments_μB": {"V": 0.61}}, "without_it_on_the_same_k_points": {"sizes_of_spin_moments_μB": {"V": 0.58}}, "list_of_orders": [{"order": "spins opposed in all of the V–V pairs at 3.03 Å, all at 6.87 Å and none at 7.55 Å", "energy_meV_per_magnetic_atom": -73}, {"order": "spins opposed in all of the V–V pairs at 3.03 Å, all at 6.87 Å and all at 7.55 Å", "energy_meV_per_magnetic_atom": -72}, {"order": "the ground state's order (spins opposed in all of the V–V pairs at 3.03 Å, none at 6.87 Å and all at 7.55 Å)", "energy_meV_per_magnetic_atom": -71}, {"order": "spins opposed in half of the V–V pairs at 3.03 Å, all at 6.87 Å and none at 7.55 Å", "energy_meV_per_magnetic_atom": -44}, {"order": "parallel spins (0.8 μB on V)", "energy_meV_per_magnetic_atom": 0}]}, "structure": {"cell": {"a": 6.062, "b": 6.87, "c": 7.608, "alpha": 96.54, "beta": 102.5, "gamma": 101.17}, "sites": [["V", "2i", 0.2505, 0.0007, 0.4994], ["S", "2i", 0.0186, 0.8484, 0.6861], ["S", "2i", 0.0839, 0.2817, 0.5816], ["S", "2i", 0.4193, 0.9548, 0.2398], ["S", "2i", 0.4757, 0.7676, 0.6027], ["I", "2i", 0.2514, 0.4774, 0.0223]], "relaxed_in": "r²SCAN+rVV10", "starting_structure": "a calculated one from the Open Quantum Materials Database"}, "ground_state": {"method": "r²SCAN+rVV10", "program": "dft", "energy_above_hull_meV_per_atom": 20}, "notes_on_the_results": {"notes": ["By their coarse meshes of k-points, the list's energies can be several meV off.", "Spins are opposed in all of the V–V pairs at 3.03 Å. The spins form alternating (100) layers, 2.9 Å apart.", "This is the lowest state found from 19 collinear starts. The list's distances and energies, per V, are from rougher runs with fewer k-points, on one structure close to the final one. With the two compared states relaxed and with the full k-points, this state lies 32 meV per V below the state without moments. The list leaves out further states, from −42 up."]}}